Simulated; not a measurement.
{"formula": "Zr3CdH", "space_group": "Pm-3m", "property": "electric field gradients and quadrupole couplings", "method": {"name": "r²SCAN", "program": "dft", "known_error": "In our tests on 74 crystals, 83 quadrupole couplings of various elements lay typically 10% from the measured ones, and within 25% four times in five, though small ones can be far off."}, "notes": ["The gradients are for atoms at rest. Vzz is the tensor's principal value of largest size. A coupling is the size of eQVzz/h, for the isotope's tabulated quadrupole moment Q (Stone, IAEA, INDC(NDS)-0833, 2021).", "Our tests had no ²H."], "caution": "Some of these results are doubtful; see the notes after them.", "values": {"sites": {"Zr": {"Vzz_1e21_V_per_m2": -0.14, "asymmetry": 0.0, "Vzz_axis": "along ⟨100⟩ (towards a neighbouring H)", "isotope": "91Zr", "quadrupole_coupling_size_MHz": 0.601, "highest_NQR_line_MHz": 0.18}, "Cd": {"Vzz_1e21_V_per_m2": 0.0}, "H": {"Vzz_1e21_V_per_m2": 0.0}}}, "structure": {"cell": {"a": 4.471}, "sites": [["Zr", "3c", 0, 0.5, 0.5], ["Cd", "1a", 0, 0, 0], ["H", "1b", 0.5, 0.5, 0.5]], "relaxed_in": "r²SCAN", "starting_structure": "a calculated one from the Alexandria database"}, "ground_state": {"method": "r²SCAN", "program": "dft", "energy_above_hull_meV_per_atom": 8, "magnetic_order": "none"}, "notes_on_the_results": {"notes": ["At Zr, a coarser mesh of k-points changes the gradient by 9%.", "Among the atoms of Zr, Vzz lies along 3 different directions."]}, "run_times": {"this_property": ["r²SCAN single point with electric field gradients, 2 runs (5 atoms): 4 s (2,000 k-points) and 6 s (4,394 k-points) on 4 vCPUs (AMD EPYC)."]}}